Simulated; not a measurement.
{"formula": "Cs4PbF6", "space_group": "R-3c", "property": "Bader charges", "method": {"name": "r²SCAN, with Bader's analysis of the density", "program": "our DFT code", "known_error": "In our tests on over 100 crystals, our DFT code's and VASP's mean charges of an element differed by 0.01 e in the median, and by about 0.3 e at most, in perchlorates, where our DFT code's match a calculation with all the electrons."}, "notes": ["A Bader charge is not an oxidation state: in a salt it's usually smaller, and in an alloy it also counts how the atoms share the space.", "Our own script averages the atoms' charges, and gives any maximum of the density on a bond between two like atoms of a non-metal or metalloid to those atoms.", "The values leave out spin–orbit coupling.", "The remaining notes are on the crystal's structure and ground state.", "Without spin–orbit coupling, the gap in r²SCAN of a halide of Tl or Pb is typically about 10% too narrow.", "With spin–orbit coupling a gap in r²SCAN is usually too narrow, so it needn't be nearer the real one than the gap without."], "values": {"mean_charges_e": {"Cs": 0.9, "Pb": 1.52, "F": -0.85}, "mean_basin_volumes_Å3": {"Cs": 35.9, "Pb": 20.1, "F": 17.7}}, "structure": {"cell": {"a": 11.465, "c": 14.464}, "sites": [["Cs", "6a", 0, 0, 0.25], ["Cs", "18e", 0.3609, 0, 0.25], ["Pb", "6b", 0, 0, 0], ["F", "36f", 0.0231, 0.1838, 0.4004]], "relaxed_in": "r²SCAN", "starting_structure": "a calculated one from the Alexandria database"}, "ground_state": {"method": "r²SCAN", "program": "our DFT code", "energy_above_hull_meV_per_atom": 10, "magnetic_order": "none"}, "run_times": {"this_property": ["Our DFT code, r²SCAN single point with Bader charges (22 atoms, 108 k-points): 9 s on 16 vCPUs (Intel Xeon)."]}}